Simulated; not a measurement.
{"formula": "GaVO3", "space_group": "P6_3/mmc", "property": "dielectric response", "method": {"name": "r²SCAN+U (U = 1 eV on V) finite displacements for the vibrations and the Born charges, by forces and Berry phases, and HSE06 perturbation theory for the electronic permittivity, at 0 K, in its magnetic order", "program": "dft", "known_error": "In our tests of this method on magnetic insulators in which HSE06 gave a value, most of them with a U, the electronic permittivity was typically 5% from the measured one (12 crystals, whose mean errors reached 10%), and the static one typically 7% (15, many measured at room temperature, whose mean errors reached 21%)."}, "notes": ["Perturbation theory here doesn't take r²SCAN with spin, so the electronic permittivity is HSE06's, on the same structure.", "The indices and the reflectance, at normal incidence, hold well below the gap and above the vibrations, and the polarisability is by Clausius and Mossotti's relation. A single permittivity is a mean over directions, and the single index and the reflectance follow from the mean electronic permittivity. The principal indices are listed lowest first, and the birefringence is their spread.", "Tensors have x along a and y in the plane of a and b, and a Born tensor is that of the atom at its site's listed position, with a row for each direction of the field. An element's sites are numbered in the structure's order.", "The listed frequencies are harmonic, at Γ and transverse, with each degenerate set given once. Stability away from Γ wasn't calculated.", "The remaining notes are on the crystal's structure and ground state.", "In our tests on oxides, the gap in r²SCAN with a U missed measured ones by 0.5 eV on average, and was about as often too wide as too narrow.", "r²SCAN+U can choose the wrong magnetic order, or give one to a crystal that really has none."], "caution": "Some of these results are doubtful; see the notes after them.", "structure": {"cell": {"a": 3.212, "c": 11.615}, "sites": [["Ga", "2c", "1/3", "2/3", 0.25], ["V", "2a", 0, 0, 0], ["O", "2b", 0, 0, 0.25], ["O", "4f", "1/3", "2/3", 0.0805]], "relaxed_in": "r²SCAN+U (U = 1 eV on V)", "starting_structure": "a calculated one from the Alexandria database"}, "values": {"static_permittivity": 38.5, "electronic_permittivity": 4.2, "ionic_permittivity": 34.3, "refractive_index": 2.05, "principal_refractive_indices": [1.987, 2.081, 2.081], "birefringence": 0.093, "reflectance_below_the_gap": 0.119, "electronic_polarisability_Å3_per_formula_unit": 6.4, "static_permittivity_tensor": [[10.4, 0, 0], [0, 10.4, 0], [0, 0, 94.6]], "electronic_permittivity_tensor": [[4.33, 0, 0], [0, 4.33, 0], [0, 0, 3.95]], "born_charges_e": [{"site": "Ga", "mean": 3.15, "tensor": [[2.82, 0, 0], [0, 2.82, 0], [0, 0, 3.8]]}, {"site": "V", "mean": 3.55, "tensor": [[3.86, 0, 0], [0, 3.86, 0], [0, 0, 2.93]]}, {"site": "O1", "mean": -2.16, "tensor": [[-2.24, 0, 0], [0, -2.24, 0], [0, 0, -2.01]]}, {"site": "O2", "mean": -2.27, "tensor": [[-2.23, 0, 0], [0, -2.23, 0], [0, 0, -2.36]]}], "infrared_active_frequencies_cm-1": [96, 164, 308, 427, 560, 652], "permittivity_that_each_adds": [29.3, 0.01, 0.6, 3.61, 0.3, 0.45], "other_optical_frequencies_cm-1": [109, 122, 173, 205, 404, 405, 427, 427, 651, 652, 653, 678], "highest_polar_longitudinal_frequency_cm-1": 761}, "ground_state": {"method": "r²SCAN+U", "program": "dft", "energy_above_hull_meV_per_atom": 63, "magnetic_order": "ferromagnetic", "kind_of_order_is_decided_in_this_method": false}, "notes_on_the_results": {"notes": ["Of the 34.3 that the ions add to the mean permittivity, 29.3 comes from the vibration at 96 cm⁻¹ (kinetic energy 71% O and 27% V) and 3.61 from that at 427 cm⁻¹ (70% O and 28% V). The polar vibrations' mean frequency, weighted by what each adds and taken over inverse squares, is 103 cm⁻¹.", "The lowest optical vibration's kinetic energy is 71% O and 27% V, and the highest one's 92% O.", "Where the gap without exact exchange is narrow or closed, as it is here, HSE06's electronic permittivity can be far off.", "The structure's symmetry forbids piezoelectricity.", "For comparison, the crystal was relaxed again and calculated wholly in PBEsol, with a U of 2.4 eV on V. Its volume there is 0.1% smaller. That gives a mean electronic permittivity of 5.03 and no firm static one, with the lowest vibration at 55 cm⁻¹. That relaxation, and any run in PBEsol with phonons or Berry phases, count in this record's times, but not in its values.", "The remaining notes are on the crystal's structure and ground state.", "The crystal lies 63 meV per atom above another structure of this formula, one from our own calculations in space group C2/c.", "The magnetic order is undecided, since the lowest states are too close to rank with confidence.", "The gap depends on the order: in r²SCAN+U and on the same k-points, another state, with opposed spins and no net moment, has a gap that is 0.09 eV wider."]}, "run_times": {"this_property": ["r²SCAN+U finite-difference Γ-point phonons with their ground state, 2 runs (10 atoms, spin-polarised): 2.1 min (300 k-points) and 5.9 min (1,125 k-points) on 16 vCPUs (AMD EPYC).", "r²SCAN+U single point with Berry-phase polarisation, 3 runs (10 atoms, 576 k-points, spin-polarised): 62 to 98 s each on 4 vCPUs (AMD EPYC), summing to 4.3 min.", "r²SCAN+U single point with Berry-phase polarisation, 5 runs (10 atoms, 576 k-points, spin-polarised): 66 to 93 s each on 16 vCPUs (AMD EPYC), summing to 6.4 min.", "HSE06 single point (10 atoms, 98 k-points, spin-polarised): 57 s on 16 vCPUs (AMD EPYC).", "HSE06 DFPT permittivity and Born charges with their ground state (10 atoms, 98 k-points, spin-polarised): 5.2 min on 32 vCPUs (AMD EPYC).", "PBEsol+U single point, 5 runs (10 atoms, spin-polarised): from 5 s (72 k-points, light settings) to 13 s (576 k-points) on 4 vCPUs (AMD EPYC), summing to 41 s.", "PBEsol+U search for the lowest filling of the orbitals, 2 runs (10 atoms, 50 k-points, spin-polarised, light settings): 3 to 16 s each on 4 vCPUs (AMD EPYC).", "PBEsol+U relaxation (10 atoms, 98 k-points, spin-polarised, 6 steps): 12 s on 4 vCPUs (AMD EPYC).", "PBEsol+U single point with band energies, 3 runs (10 atoms, 576 k-points, spin-polarised): from 11 s (bands at 14 k-points) to 16 s (bands at 80 k-points) on 4 vCPUs (AMD EPYC), summing to 40 s.", "PBEsol+U DFPT Γ-point phonons, permittivity and Born charges with their ground state (10 atoms, 300 k-points, 400-point k-mesh for the field's response in a reduced basis, 784-point k-mesh for the sum of the electric susceptibility, spin-polarised): 2.8 min on 16 vCPUs (AMD EPYC).", "Together these used 8.0 vCPU-hours."]}}